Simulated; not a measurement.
{"formula": "SiC", "crystal": "4H-SiC", "space_group": "P6_3mc", "property": "how much a point defect lowers the lattice thermal conductivity", "of": {"defect": "Zn on C's site", "site": "2b (0.3333, 0.6667, 0.4381)", "charge": 0, "unpaired_electrons": 2, "guest's_distance_from_that_site_in_r²SCAN_Å": 0.07, "masses_amu": {"Zn": 65.4, "C": 12.0}, "1e20_per_cm3_as_percent_of_the_atoms": 0.1}, "series": ["Defects on C's site in 4H-SiC, at a charge of 0, as scatterers of heat", "Zn on C's site in 4H-SiC, at each charge, as a scatterer of heat", "Zn on C's site in different crystals, at a charge of 0, as a scatterer of heat"], "method": {"programs": "VASP 6.6.1 for the forces, phono3py 4.13 for three-phonon scattering and the Boltzmann equation, FourPhonon 1.3 for four-phonon scattering, and our own scripts for the sum over the three lowest branches, isotope scattering (by Tamura's formula), relaxations, force constants and T-matrix", "steps": ["The defect's spin and starting structure were taken from a separate search of ours in VASP, among several structures. By that search's energies in r²SCAN, set against HSE06's band edges, this is its stable charge for Fermi levels from 1.72 to 2.37 eV above the valence-band top, in a gap of 3.14 eV.", "It was relaxed in r²SCAN in supercells of 72 and 256 sites, and from r²SCAN's structure in HSE06 and in PBEsol in 72, each at that method's own lattice constants, with its spin held. Since one k-point can distort a defect in the small supercell, r²SCAN relaxed it there with 3 symmetric ones, and the force that one alone then leaves was taken out of the other two methods' relaxations. Its distances and stretching constants are given for the large supercell in r²SCAN, and for the small one in the other two. ", "In each of those, force constants were calculated for the guest and its first neighbours, and for any far-moved or spin-bearing atoms and their neighbours, by moves of ±0.02 Å, with symmetry used for equivalent atoms. In r²SCAN's small supercell that was done for the nearest 17 atoms, out to about the second neighbours, and every method takes the outer ones' part from there. HSE06 and PBEsol take the change from the small supercell to the large one from r²SCAN. Further out, to about 8 Å, the change in the force constants comes from the defect's strain and the pure crystal's third-order constants.", "Each phonon's rate of scattering is the T-matrix's, which holds to all orders for one defect in an endless crystal (after Mingo and others, 2010). It's averaged over the defect's orientations, multiplied by the concentration, and added to the phonon's other rates. A rate that is given for a frequency is a weighted mean over the phonons within about 12% of it, each scaled to it as the fourth power (or within about 20% and as the square, for the pure crystal's). So near a sharp resonance it can be far from the rate at that very frequency. Mass and bonds interfere, so their separate parts don't add up to the whole. A resonance here is a frequency at which one scattering channel's phase shift rises through an odd multiple of π/2, where that channel scatters as strongly as it can. It may be sharp or very broad, and is counted only if the shift goes on by at least 0.1π before it falls back. The shifts are found with the crystal's spectrum smoothed over about 0.2% of its highest frequency, so a resonance that needs a sharper feature of that spectrum, such as a flat band's edge, isn't counted. In 200 tests on coarser grids of frequencies and wavevectors, 96% gave the same result within 3%. In the others the lowest resonance moved by up to 60%, or was found on only one grid.", "The pure crystal was relaxed in each method, at 0 K and with no thermal expansion. HSE06's was relaxed in r²SCAN with the hybrid's change in the forces and stress added, as found in a supercell of 72 atoms.", "Its harmonic force constants come from moving each atom by ±0.02 Å, in r²SCAN in a supercell of 256 atoms. HSE06's and PBEsol's are those, plus the method's own difference from r²SCAN in 72 atoms. Each supercell has one k-point, away from Γ, and a cutoff of 420 eV. The dipoles' long-range part has VASP's Born charges in PBEsol, and the electronic permittivity in r²SCAN from our DFT code. It's multiplied by 1.02 in HSE06 and 0.92 in PBEsol, as fitted to their distant force constants.", "Its third- and fourth-order constants were fitted to the forces in small, randomly shaken supercells, in r²SCAN and in PBEsol. HSE06 has no fit of its own. It takes r²SCAN's, with the third order multiplied by 1.03, the ratio of the two methods' cubic forces in one shaken supercell.", "The conductivity is the lattice's alone, with three-phonon, four-phonon and natural isotope scattering, and is a mean over directions unless one is named. Relaxation times were summed over a mesh of 3,703 wavevectors, except in the three lowest branches, which our own script summed over 6,000 distinct ones that crowd towards Γ. There the three- and four-phonon rates are interpolated, with the three-phonon ones near Γ calculated on meshes two and four times as fine. For longer waves than were calculated, both are taken to fall as the square of the frequency. What the full solution of the Boltzmann equation adds to the relaxation times' result was taken from a mesh of 1,125 wavevectors, and the tunnelling between branches was added."], "known_error": "This method missed our pass mark against measurements at 300 K. For 11 impurities that give few free carriers, r²SCAN's added thermal resistivity is typically off by a factor of 1.6, either way, where the mark was 1.5. The worst three are off by 2.5 to 3, and the conductivity itself typically by 22%. Of 21 pairs of their samples that differ clearly, 15 are in the right order. A twelfth impurity gave no result. The change in the force constants is cut off beyond the nearest atoms, in every method alike. Against r²SCAN's own forces for a frozen sound wave, on ten dopants, that put the bonds' part of the scattering off by about 10% in the middle of the acoustic band, and by a typical factor of 1.5 (2.7 at worst) at the lowest frequencies tested, either way. Against published calculations of 12 defects, r²SCAN's added resistivity is within 40% for nine. For three shallow dopants it's about two to four times smaller than theirs, which we haven't explained."}, "results": {"r²SCAN": {"mean_conductivity_at_300_K_W_per_m_K": {"pure": 412, "1e17 per cm³": 406, "1e18 per cm³": 370, "1e19 per cm³": 260, "1e20 per cm³": 116, "1e21 per cm³": 36.0}, "defects_per_cm3_that_lower_it_by": {"a tenth": 9.8e+17, "half": 2.3e+19}, "with_1e20_defects_per_cm3": {"fall_at_300_K_percent": 72, "added_thermal_resistivity_at_300_K_m_K_per_kW": 6.2, "conductivity_at_300_K_with_part_of_the_scattering_W_per_m_K": {"the change of mass alone": 202, "the change of the bonds alone": 138}, "other_conductivities_W_per_m_K": {"across c, at 300 K": {"pure": 438, "with_defects": 118}, "along c, at 300 K": {"pure": 360, "with_defects": 112}, "at 200 K": {"pure": 898, "with_defects": 175}, "at 400 K": {"pure": 260, "with_defects": 91.3}, "at 600 K": {"pure": 150, "with_defects": 66.9}, "with boundaries that limit free paths to 20 nm, at 300 K": {"pure": 32.1, "with_defects": 21.6}, "with boundaries that limit free paths to 100 nm, at 300 K": {"pure": 93.8, "with_defects": 39.6}, "with boundaries that limit free paths to 1000 nm, at 300 K": {"pure": 233, "with_defects": 59.5}}, "below_which_half_of_the_heat_is_carried_by_relaxation_times_at_300_K": {"frequency_THz": {"pure": 5.1}, "free_path_nm": {"pure": 700}}, "mean_scattering_rates_of_phonons_at_300_K_per_ns": {"2 THz": {"by_their_mass_alone": 0.29, "in_the_pure_crystal": 1.9}, "3 THz": {"in_the_pure_crystal": 6.6}, "4 THz": {"by_their_mass_alone": 7.8, "in_the_pure_crystal": 6.6}, "6 THz": {"by_their_mass_alone": 120}, "8 THz": {"by_their_mass_alone": 130, "in_the_pure_crystal": 30}, "12 THz": {"by_their_mass_alone": 57, "in_the_pure_crystal": 100}}}, "lowest_resonance": {"frequency_THz": 3.9}, "the_guest's_neighbours": [{"to": "1 Si", "distance_Å": 2.13, "stretching_constant_eV_per_Å2": 15.4}, {"to": "3 Si", "distance_Å": 2.17, "stretching_constant_eV_per_Å2": 11.3}], "C's_neighbours_in_the_pure_crystal": [{"to": "3 Si", "distance_Å": 1.88, "stretching_constant_eV_per_Å2": 10.3}, {"to": "1 Si", "distance_Å": 1.89, "stretching_constant_eV_per_Å2": 9.6}], "principal_stiffnesses_against_moving_that_atom_alone_eV_per_Å2": {"Zn": [15.9, 15.9, 23.1], "C in the pure crystal": [25.0, 25.5, 25.5]}}, "HSE06": {"mean_conductivity_at_300_K_W_per_m_K": {"pure": 454, "1e17 per cm³": 447, "1e18 per cm³": 407, "1e19 per cm³": 284, "1e20 per cm³": 127, "1e21 per cm³": 39.7}, "defects_per_cm3_that_lower_it_by": {"a tenth": 9.6e+17, "half": 2.2e+19}, "with_1e20_defects_per_cm3": {"fall_at_300_K_percent": 72, "added_thermal_resistivity_at_300_K_m_K_per_kW": 5.7, "conductivity_at_300_K_with_part_of_the_scattering_W_per_m_K": {"the change of mass alone": 214, "the change of the bonds alone": 156}, "other_conductivities_W_per_m_K": {"across c, at 300 K": {"pure": 482, "with_defects": 129}, "along c, at 300 K": {"pure": 396, "with_defects": 123}, "at 200 K": {"pure": 973, "with_defects": 190}, "at 400 K": {"pure": 287, "with_defects": 99.4}, "at 600 K": {"pure": 165, "with_defects": 72.6}, "with boundaries that limit free paths to 20 nm, at 300 K": {"pure": 33.0, "with_defects": 22.2}, "with boundaries that limit free paths to 100 nm, at 300 K": {"pure": 98.2, "with_defects": 41.3}, "with boundaries that limit free paths to 1000 nm, at 300 K": {"pure": 251, "with_defects": 62.9}}, "below_which_half_of_the_heat_is_carried_by_relaxation_times_at_300_K": {"frequency_THz": {"pure": 5.1}, "free_path_nm": {"pure": 820}}, "mean_scattering_rates_of_phonons_at_300_K_per_ns": {"2 THz": {"by_their_mass_alone": 0.29}, "3 THz": {"in_the_pure_crystal": 6.0}, "4 THz": {"by_their_mass_alone": 7.8, "in_the_pure_crystal": 5.9}, "6 THz": {"by_their_mass_alone": 120, "in_the_pure_crystal": 20}, "8 THz": {"by_their_mass_alone": 120, "in_the_pure_crystal": 30}, "12 THz": {"by_their_mass_alone": 56, "in_the_pure_crystal": 91}}}, "lowest_resonance": {"frequency_THz": 3.8}, "the_guest's_neighbours": [{"to": "1 Si", "distance_Å": 2.12, "stretching_constant_eV_per_Å2": 15.8}, {"to": "3 Si", "distance_Å": 2.17, "stretching_constant_eV_per_Å2": 11.7}], "C's_neighbours_in_the_pure_crystal": [{"to": "3 Si", "distance_Å": 1.88, "stretching_constant_eV_per_Å2": 10.8}, {"to": "1 Si", "distance_Å": 1.89, "stretching_constant_eV_per_Å2": 10.1}], "principal_stiffnesses_against_moving_that_atom_alone_eV_per_Å2": {"Zn": [15.3, 15.4, 22.8], "C in the pure crystal": [25.8, 26.3, 26.3]}}, "PBEsol": {"mean_conductivity_at_300_K_W_per_m_K": {"pure": 415, "1e17 per cm³": 408, "1e18 per cm³": 369, "1e19 per cm³": 251, "1e20 per cm³": 109, "1e21 per cm³": 33.6}, "defects_per_cm3_that_lower_it_by": {"a tenth": 8.6e+17, "half": 2e+19}, "with_1e20_defects_per_cm3": {"fall_at_300_K_percent": 74, "added_thermal_resistivity_at_300_K_m_K_per_kW": 6.8, "conductivity_at_300_K_with_part_of_the_scattering_W_per_m_K": {"the change of mass alone": 197, "the change of the bonds alone": 130}, "other_conductivities_W_per_m_K": {"across c, at 300 K": {"pure": 440, "with_defects": 111}, "along c, at 300 K": {"pure": 363, "with_defects": 105}, "at 200 K": {"pure": 888, "with_defects": 159}, "at 400 K": {"pure": 262, "with_defects": 86.4}, "at 600 K": {"pure": 151, "with_defects": 63.8}, "with boundaries that limit free paths to 20 nm, at 300 K": {"pure": 31.6, "with_defects": 21.1}, "with boundaries that limit free paths to 100 nm, at 300 K": {"pure": 92.0, "with_defects": 38.4}, "with boundaries that limit free paths to 1000 nm, at 300 K": {"pure": 230, "with_defects": 56.7}}, "below_which_half_of_the_heat_is_carried_by_relaxation_times_at_300_K": {"frequency_THz": {"pure": 4.9}, "free_path_nm": {"pure": 850}}, "mean_scattering_rates_of_phonons_at_300_K_per_ns": {"2 THz": {"by_their_mass_alone": 0.34, "in_the_pure_crystal": 2.2}, "3 THz": {"in_the_pure_crystal": 6.0}, "4 THz": {"by_their_mass_alone": 9.8, "in_the_pure_crystal": 5.8}, "6 THz": {"in_the_pure_crystal": 23}, "8 THz": {"by_their_mass_alone": 92}, "12 THz": {"by_their_mass_alone": 59, "in_the_pure_crystal": 100}}}, "lowest_resonance": {"frequency_THz": 3.5}, "the_guest's_neighbours": [{"to": "1 Si", "distance_Å": 2.13, "stretching_constant_eV_per_Å2": 14.5}, {"to": "3 Si", "distance_Å": 2.17, "stretching_constant_eV_per_Å2": 11.3}], "C's_neighbours_in_the_pure_crystal": [{"to": "3 Si", "distance_Å": 1.88, "stretching_constant_eV_per_Å2": 10.4}, {"to": "1 Si", "distance_Å": 1.9, "stretching_constant_eV_per_Å2": 9.7}], "principal_stiffnesses_against_moving_that_atom_alone_eV_per_Å2": {"Zn": [14.5, 14.8, 20.9], "C in the pure crystal": [23.9, 24.5, 24.5]}}}, "structure": {"host": {"cell_in_Å": {"r²SCAN": {"a": 3.076, "c": 10.071}, "HSE06": {"a": 3.069, "c": 10.048}, "PBEsol": {"a": 3.079, "c": 10.08}}, "sites_in_r²SCAN": [["Si", "2a", 0.0, 0.0, 0.0], ["Si", "2b", 0.3333, 0.6667, 0.25], ["C", "2a", 0.0, 0.0, 0.1874], ["C", "2b", 0.3333, 0.6667, 0.4381]], "starting_structure": "a calculated one from the Alexandria database"}, "the_guest's_place_in_r²SCAN_as_fractions_of_the_cell": [0.335, 0.668, 0.431], "nearby_atoms_in_r²SCAN_in_Å_from_the_guest_with_x_along_a_and_y_in_the_plane_of_a_and_b": [["Zn", 0.0, 0.0, 0.0], ["Si", 0.0, -0.01, -2.13], ["Si", 0.0, -2.01, 0.83], ["Si", -1.74, 1.0, 0.83], ["Si", 1.73, 1.0, 0.84], ["C", -1.56, 2.7, 0.07], ["C", 1.55, -2.7, 0.07], ["C", 3.12, 0.0, 0.07], ["C", 1.56, 2.7, 0.07], ["C", -3.12, 0.0, 0.07], ["C", -1.56, -2.7, 0.07], ["C", -1.59, 0.91, -2.55], ["C", 1.58, 0.91, -2.55], ["C", 0.0, -1.84, -2.55], ["C", 0.0, -1.82, 2.68], ["C", -1.58, 0.91, 2.68], ["C", 1.57, 0.91, 2.68]]}, "notes": {"on all the methods": ["These values are for this defect alone, spread at random, with no clusters or precipitates. The higher concentrations may be far more than the crystal can dissolve.", "Scattering by the defect's spin, or by its hopping between equivalent distortions, is left out.", "In r²SCAN the defect has less symmetry in the small supercell than in the large one. So where HSE06 and PBEsol split neighbours or stiffnesses that are alike in r²SCAN, that's probably their small supercell's doing.", "Spin–orbit coupling is left out.", "In r²SCAN, the added resistivity at 1e20 per cm³ changes by 4.6% without the finest mesh of wavevectors, by relaxation times, and by 6.6% if the second neighbours' own force constants come from the strain alone.", "In the small supercell, one k-point leaves a force of up to 0.17 eV/Å in r²SCAN on the structure that was relaxed with several. So the defect feels its periodic images strongly there, and the other methods' differences from r²SCAN are less sure.", "The pure crystal's own force constants and scattering rates were calculated once beforehand, in 392 core-hours, which the runs below leave out."], "on PBEsol": ["Its highest filled level lies only 0.37 eV below the lowest empty one of that spin. The force constants are sensitive to that gap, and phonons may also scatter by exciting the electrons, which is left out."]}, "run_times": ["r²SCAN relaxation in VASP, 4 runs (72 to 256 atoms): 182 to 4,981 s each on 32 vCPUs (AMD EPYC).", "r²SCAN relaxation in VASP (72 atoms): 487 s on 16 vCPUs (AMD EPYC).", "r²SCAN force constants in VASP, 3 runs (72 atoms): 468 to 2,856 s each on 16 vCPUs (AMD EPYC).", "the change in the force constants, and the supercell's stability, 4 runs: 1 to 3 s each on 4 vCPUs (AMD EPYC, Intel Xeon).", "r²SCAN force constants in VASP, 3 runs (256 atoms): 4,015 to 4,691 s each on 32 vCPUs (AMD EPYC, Intel Xeon).", "the T-matrix, and the Boltzmann equation in phono3py, 3 runs: 282 to 307 s each on 16 vCPUs (AMD EPYC, Intel Xeon).", "the scattering's phase shifts, for any resonances, 3 runs: 86 to 96 s each on 16 vCPUs (AMD EPYC).", "HSE06 relaxation in VASP (72 atoms): 601 s on 16 vCPUs (Intel Xeon).", "HSE06 single point, with the orbitals' phases, in VASP (72 atoms): 383 s on 16 vCPUs (Intel Xeon).", "HSE06 force constants in VASP, 2 runs (72 atoms): 1,792 to 1,968 s each on 16 vCPUs (AMD EPYC, Intel Xeon).", "PBEsol relaxation in VASP (72 atoms): 178 s on 16 vCPUs (AMD EPYC).", "PBEsol force constants in VASP (72 atoms): 782 s on 16 vCPUs (AMD EPYC)."]}